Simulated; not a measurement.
{"formula": "NaZn2(HPO4)(PO4)", "space_group": "P-1", "property": "band gap", "method": {"name": "HSE06, without phonons or spin–orbit coupling, but for the values that name the coupling", "program": "dft"}, "notes": ["HSE06's band edges were sought on its k-mesh, at points where the ground state's bands lie at or near their edges, and where its own levels pointed to a narrower gap. So a place that symmetry doesn't fix is usually taken from those bands, and is only rough.", "Coordinates of k are in the reciprocal axes of the conventional cell."], "values": {"band_gap_eV": 6.06, "gap_type": "indirect", "valence_top_at": "near k = (−0.37, 0.29, 0.4)", "conduction_bottom_at": "Γ", "least_direct_gap_eV": 6.18, "least_direct_gap_at": "Γ", "band_gap_with_spin_orbit_eV": 6.06}, "structure": {"cell": {"a": 5.107, "b": 8.599, "c": 8.774, "alpha": 96.76, "beta": 100.57, "gamma": 106.01}, "sites": [["Na", "2i", 0.0881, 0.3126, 0.3073], ["Zn", "2i", 0.1729, 0.8826, 0.1071], ["Zn", "2i", 0.2759, 0.3874, 0.7386], ["H", "2i", 0.4164, 0.9292, 0.6244], ["P", "2i", 0.3436, 0.7436, 0.4194], ["P", "2i", 0.408, 0.25, 0.06], ["O", "2i", 0.0896, 0.5937, 0.3469], ["O", "2i", 0.2244, 0.1153, 0.1297], ["O", "2i", 0.2258, 0.2376, 0.8911], ["O", "2i", 0.2941, 0.814, 0.5834], ["O", "2i", 0.3078, 0.7719, 0.9487], ["O", "2i", 0.368, 0.8804, 0.3205], ["O", "2i", 0.3881, 0.3049, 0.551], ["O", "2i", 0.4394, 0.4133, 0.1619]], "relaxed_in": "r²SCAN", "starting_structure": "a measured one from the Crystallography Open Database"}, "ground_state": {"method": "r²SCAN", "program": "dft", "energy_above_hull_meV_per_atom": 0, "band_gap_eV": 4.72, "magnetic_order": "none"}, "notes_on_the_results": {"notes": ["Spin–orbit coupling doesn't change the gap in r²SCAN on this structure, and so is taken not to change HSE06's."], "on_the_method": {"known_error": "In our tests on 19 crystals other than halides to which it gave over 6 eV, HSE06 missed the measured gap, mostly an edge of absorption, by 0.65 eV on average, and was usually too narrow."}}, "run_times": {"this_property": ["HSE06 single point with band energies (28 atoms, 16 k-points, bands at 5 k-points): 34 s on 16 vCPUs (AMD EPYC).", "r²SCAN+SOC single point with band energies (28 atoms, 36 k-points, with a search for the band edges over many further k-points): 35 s on 16 vCPUs (AMD EPYC).", "Together these used 18 vCPU-minutes.", "Of these, the runs added for a study of the band edges with spin–orbit coupling (methods run: r²SCAN+SOC) used 9.3 vCPU-minutes.", "A calculation may also rest on runs that weren't added for it."]}}